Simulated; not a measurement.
{"formula": "GdNiGe3", "space_group": "Cmmm", "property": "Mössbauer parameters", "of": {"nucleus": "155Gd"}, "method": {"name": "r²SCAN", "program": "dft", "known_error": "In our tests its isomer shifts missed 17 measured ones by 0.02 mm/s on average, of a range of 0.7."}, "notes": ["The parameters are for atoms at rest. Velocities are for the γ ray of 86.5 keV. The coupling is eQVzz, for the ground level's tabulated quadrupole moment Q of +1270 mb (Stone, IAEA, INDC(NDS)-0833, 2021).", "The isomer shift is against a source in SmPd₃, from the density at the nucleus by a straight line that is fitted to the measured shifts of 17 sites. Thirteen of those sites are in closely related silicides, and none is in an oxide. In our tests on three metals, Vzz was 0.4 to 1.6 times the measured one.", "Spin–orbit coupling is left out, which can move the gradients at and beside Gd. In our tests it moved some heavy elements' by next to nothing, and Bi's in Bi₂Se₃ by over half.", "The gradients are those of the magnetic state, whose order, uneven filling of the orbitals or slight distortion can give a site a gradient or an asymmetry that the structure's symmetry forbids.", "The remaining notes are on the crystal's structure and ground state.", "r²SCAN can choose the wrong magnetic order in a metal."], "values": {"sites": {"Gd": {"isomer_shift_mm_per_s": 0.63, "quadrupole_coupling_mm_per_s": -1.19, "Vzz_1e21_V_per_m2": -2.71, "asymmetry": 0.65, "Vzz_axis": "along a"}}}, "structure": {"cell": {"a": 4.088, "b": 21.544, "c": 4.104}, "sites": [["Gd", "4i", 0, 0.1685, 0], ["Ni", "4j", 0, 0.3904, 0.5], ["Ge", "4i", 0, 0.4429, 0], ["Ge", "4j", 0, 0.0572, 0.5], ["Ge", "4j", 0, 0.2838, 0.5]], "relaxed_in": "r²SCAN", "starting_structure": "a calculated one from the Materials Project"}, "ground_state": {"method": "r²SCAN", "program": "dft", "energy_above_hull_meV_per_atom": 0, "magnetic_order": "antiferromagnetic"}, "notes_on_the_results": {"notes": ["No hyperfine field is given, since in our tests at Eu and Gd its contact part was 3 to 8 times the whole measured field."]}, "run_times": {"this_property": ["r²SCAN single point with electric field gradients, 2 runs (10 atoms, spin-polarised): 2.4 min (1,404 k-points) and 4.4 min (2,340 k-points) on 16 vCPUs (AMD EPYC)."]}}